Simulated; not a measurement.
{"formula": "Ca2LuSbO6", "space_group": "C2/m", "property": "spin–orbit splittings at the band edges", "method": {"name": "r²SCAN with spin–orbit coupling", "program": "dft", "known_error": "In our tests on 11 semiconductors with no atom heavier than tellurium, r²SCAN's split-off energies were typically 5% under the measured ones (in Carrier and Wei, arXiv:cond-mat/0403409), while its gaps are usually too narrow, and its spin splittings have had only one test against measurement (Sakano et al., arXiv:1205.3005)."}, "notes": ["The bands, and so the gap, were made self-consistent with spin–orbit coupling, with no atom moved.", "The crystal has an inversion, which with time reversal keeps every level twofold, so no band's spins are split.", "r²SCAN puts lutetium's filled 4f level too high, so it may form the valence top here or mix into it, where a real crystal's doesn't.", "Coordinates of k are in the reciprocal axes of the conventional cell.", "The remaining notes are on the crystal's structure and ground state.", "The gap in r²SCAN is typically 20 to 30% too narrow, by our tests.", "With spin–orbit coupling a gap in r²SCAN is usually too narrow, so it needn't be nearer the real one than the gap without."], "structure": {"cell": {"a": 9.731, "b": 5.717, "c": 5.66, "beta": 124.58}, "sites": [["Ca", "4i", 0.2476, 0, 0.7235], ["Lu", "2a", 0, 0, 0], ["Sb", "2d", 0, 0.5, 0.5], ["O", "4i", 0.2654, 0, 0.1518], ["O", "8j", 0.0636, 0.2588, 0.328]], "relaxed_in": "r²SCAN", "starting_structure": "a calculated one from the Open Quantum Materials Database"}, "values": {"r²SCAN_gap_without_the_coupling_eV": 4.35, "r²SCAN_gap_with_the_coupling_eV": 4.21, "valence_top_at": "zone-boundary point k = (1, 0, −0.5)", "conduction_bottom_at": "Γ", "valence_spin_splitting_meV": 0, "valence_spin_splitting_coefficient_α_eV_Å": 0, "conduction_spin_splitting_meV": 0, "conduction_spin_splitting_coefficient_α_eV_Å": 0}, "ground_state": {"method": "r²SCAN", "program": "dft", "energy_above_hull_meV_per_atom": 28, "magnetic_order": "none"}, "notes_on_the_results": {"notes": ["Without the coupling, neither edge is a threefold level that lies clear of the other bands, so no split-off energy is given.", "The remaining notes are on the crystal's structure and ground state.", "The crystal lies 28 meV per atom above another structure of this formula, one from our own calculations in space group P2_1/c."]}, "run_times": {"this_property": ["r²SCAN+SOC single point with band energies (10 atoms, 4×4×4 k-mesh, with a search for the band edges over many further k-points): 15 s on 16 vCPUs (Intel Xeon)."]}}